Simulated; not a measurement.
{"material": "amorphous C₈₀Si₂₀ at 2.688 g/cm³", "family": "covalent amorphous films", "design": {"base": "C", "second": "Si", "second_percent": 20, "third": null, "third_percent": 0, "fourth": null, "fourth_percent": 0, "packing": 91}, "method": "VASP, version 6.6.1. Learned potentials (NEP89, and with Si also a NEP fitted to PBEsol) cool six melts of 100 to 155 atoms at the design's density, with springs that keep H₂, N₂ and O₂ from forming, and with Si also keep O from bonding to C or H. Each melt is cooled at four rates, and PET-MAD anneals the lowest in energy of those with no crystallites or stacked layers, so a design can end amorphous only because it was cooled faster. r²SCAN+rVV10 (PAW, one k-point) relaxes each glass's atoms at 0 K, and gives its stresses under strains of 1.5%, in which the potential proposes how the ions follow. Directions in which it slides are pinned, which can raise a modulus and lower κ, and a cell over 1.6 times as stiff as the median is left out. On four cells, r²SCAN gives the spectrum of independent electrons, whose empty bands are raised by HSE06's shift, and a finite field gives ε∞ and the Born charges, for κ. Where those miss their sum rule by over 0.015 e an atom the field is run again, and one that stays over 0.1 is left out. The index is from that ε∞, with the spectrum's dispersion. A cell has no ε∞ where its r²SCAN gap at the field's one k-point is under 0.25 eV, or where ε∞ differs by over 1.4 times between axes, is over 20, or lies far above its own spectrum's sum. Each cell's numbers of atoms are rounded so that it has an even number of electrons. The random starts are fixed, so a design always gives the same cells, and designs a point or two apart often share some.", "check_against_measurements": {"summary": "Against measurements on deposited films, at their measured densities, this method's mean error, and its root-mean-square error in a change, were: Young's modulus 15% high and 31% (9 cases, and 4 with no value); index 31% high and 76% (10 cases, and 7 with no value); dielectric constant κ 4% low and 23% (13 cases, and 1 with no value). Over amorphous materials of all sorts, they were 1% high and 2% for 50 bond lengths, and 1% high and 13% for 53 coordination numbers. The index did no better than predicting no change. No formation energy or thermal conductivity was compared.", "properties": {"Young's modulus": {"bar": "missed, with an error in a change of 31%, against a bar of 22% and 143% for predicting no change", "least_change_taken_as_resolved": "37%"}, "dielectric constant κ": {"bar": "missed, with an error in a change of 23%, against a bar of 15% and 40% for predicting no change", "least_change_taken_as_resolved": "27%"}, "mean bond length": {"bar": "missed, with an error in a change of 2.7% among films, against a bar of 2% and 22% for predicting no change", "least_change_taken_as_resolved": "4%"}, "mean coordination number": {"bar": "missed, with an error in a change of 13% (15% among films), against a bar of 10% and 69% for predicting no change", "least_change_taken_as_resolved": "17%"}}, "failed": {"refractive index": "an error in a change of 76%, against a bar of 3.5% and 18% for predicting no change"}}, "no_result": "Too few cells gave a relaxed glass. 4 of the 6 melts ended with crystallites or stacked layers, and are left out. Cell 2's response to a field is kept, but is doubtful. Its gap in r²SCAN is under 0.25 eV on the spectrum's finer mesh, and defect levels often inflate such a cell's ε∞, which here is 14.6.", "run_times": ["melt and quenches on learned NEPs in LAMMPS, and an anneal on PET-MAD-S 1.6, 6 runs (100 atoms): 2,877 to 3,004 s each on 4 vCPUs (Intel Xeon).", "r²SCAN+rVV10 relaxation in VASP, 2 runs (100 atoms): 284 to 374 s each on 16 vCPUs (AMD EPYC, Intel Xeon).", "r²SCAN response to a field in VASP (100 atoms): 822 s on 16 vCPUs (Intel Xeon).", "r²SCAN+rVV10 force constants in VASP (100 atoms): 394 s on 16 vCPUs (Intel Xeon).", "r²SCAN+rVV10 elastic constants in VASP, 2 runs (100 atoms): 535 to 611 s each on 16 vCPUs (AMD EPYC).", "HSE06 levels in VASP (100 atoms): 63 s on 16 vCPUs (AMD EPYC).", "r²SCAN optical spectrum in VASP (100 atoms): 181 s on 16 vCPUs (Intel Xeon)."]}